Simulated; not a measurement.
{"formula": "CuIn3Sb2Te2", "space_group": "P-4m2", "property": "dielectric response", "method": {"name": "r²SCAN perturbation theory for the field, and r²SCAN+rVV10 finite displacements for the vibrations, at 0 K", "program": "dft", "known_error": "In our tests against measurements, in r²SCAN, electronic permittivities were typically 5% off (81 crystals)."}, "notes": ["The remaining notes are on the crystal's structure and ground state.", "r²SCAN+rVV10 puts Cu's and Ag's filled d levels too high, so such a compound's gap is typically 0.6 to 1.1 eV too narrow, and can close.", "With spin–orbit coupling a gap in r²SCAN+rVV10 is usually too narrow, so it needn't be nearer the real one than the gap without."], "caution": "Some of these results are doubtful; see the notes after them.", "structure": {"cell": {"a": 4.518, "c": 12.637}, "sites": [["Cu", "1a", 0, 0, 0], ["In", "1d", 0, 0, 0.5], ["In", "2f", 0.5, 0.5, 0.2373], ["Sb", "2g", 0, 0.5, 0.3683], ["Te", "2g", 0, 0.5, 0.8983]], "relaxed_in": "r²SCAN+rVV10", "starting_structure": "a calculated one, made by putting other elements into a structure from the Materials Project or the Crystallography Open Database and relaxing it with the learned potential PET-OMat"}, "values": {"static_permittivity": null, "electronic_permittivity": null, "ionic_permittivity": null, "refractive_index": null, "principal_refractive_indices": null, "birefringence": null, "reflectance_below_the_gap": null, "electronic_polarisability_Å3_per_formula_unit": null, "static_permittivity_tensor": null, "electronic_permittivity_tensor": null, "born_charges_e": null, "infrared_active_frequencies_cm-1": null, "permittivity_that_each_adds": null, "other_optical_frequencies_cm-1": null, "highest_polar_longitudinal_frequency_cm-1": null}, "ground_state": {"method": "r²SCAN+rVV10", "program": "dft", "energy_above_hull_meV_per_atom": 13, "magnetic_order": "none"}, "notes_on_the_results": {"notes": ["The numbers that follow are only as calculated, and are too unsure to count as results. In r²SCAN+rVV10 the least direct gap is only 0.13 eV, which is too small for us to rely on the response to a field.", "Electronic permittivity ε∞, with the ions held: 14.79 in the plane of a and b and 15.08 along c, with a mean of 14.88. Well below the gap and above the vibrations, the mean gives a refractive index of 3.858, and the birefringence is 0.038, with the higher index for a field along c. The least direct gap is only 0.13 eV in r²SCAN, whose gaps are usually too narrow, so the electronic permittivity and the figures that follow from it may be too large. In our tests r²SCAN's ε∞ was 7% above measurement in GaAs, but 29% in Cu₂O, whose band edge has d states.", "Born charges in e, as means over directions: Cu +1.05 (principal values +0.76, +1.20 and +1.20), In1 +2.11, In2 +2.60, Sb −2.18, Te −2.01 (principal values −2.86, −1.81 and −1.35).", "Static permittivity, with the ions free and the cell held: 17.2 in the plane of a and b and 16.9 along c, with a mean of 17.1. Of the 2.26 that the ions add to the mean permittivity, 0.80 comes from the vibration at 154 cm⁻¹ (kinetic energy 45% Te, 28% In and 26% Cu), 0.67 from that at 180 cm⁻¹ (51% Sb and 49% In) and 0.37 from that at 185 cm⁻¹ (52% In and 47% Sb). The polar vibrations' mean frequency, weighted by what each adds and taken over inverse squares, is 150 cm⁻¹. That leaves out those under 37 cm⁻¹, which together add only 0.10.", "Optical vibrations at Γ, without the longitudinal shift, in cm⁻¹: 34* (×2), 37* (×2), 48* (×2), 82, 88*, 132*, 144, 154* (×2), 159* (×2), 168*, 177* (×2), 180* (×2), 185*, 187. Those marked * are infrared-active. The lowest optical vibration's kinetic energy is 50% In and 41% Sb, and the highest one's 56% In, 26% Sb and 17% Te. With the field that a long polar wave brings, the highest frequency in any direction is 193 cm⁻¹, and that vibration's kinetic energy is 53% In and 44% Sb.", "Spin–orbit coupling closes the gap in r²SCAN+rVV10, so these values, which leave it out, may be far off."]}, "run_times": {"this_property": ["r²SCAN+rVV10 finite-difference Γ-point phonons with their ground state (8 atoms, 144 k-points): 78 s on 16 vCPUs (AMD EPYC).", "r²SCAN DFPT permittivity and Born charges with their ground state (8 atoms, 144 k-points, 1,125-point k-mesh for the density and further k-points of its own for the field's response): 95 s on 16 vCPUs (AMD EPYC).", "Together these used 46 vCPU-minutes."]}}